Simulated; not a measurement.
{"formula": "Y2ZnSi", "space_group": "P2_1/m", "property": "plasma frequency and Fermi velocity", "method": {"name": "r²SCAN", "program": "The DFT code and BoltzTraP2 26.3.1", "known_error": "In our tests on 28 metals, its plasma frequencies missed the measured ones by 13% in the median and were mostly too high, most of all in the magnets Fe and FeSn, at 1.7 and 2.6 times the measured."}, "notes": ["BoltzTraP2 interpolated the bands from 824 irreducible k-points. The sums over the Fermi surface are at 300 K, without spin–orbit coupling. The plasma frequency is Drude's, unscreened. All electrons are taken to have one mean free path λ, which isn't calculated. Correlations that make electrons heavier are left out.", "These are the figures of the magnetic order that is given, and can change much with that order."], "caution": "The crystal's structure or ground state is in some doubt; see the notes after the results.", "structure": {"cell": {"a": 5.78, "b": 4.033, "c": 8.311, "beta": 108.92}, "sites": [["Y", "2e", 0.2098, 0.25, 0.4288], ["Y", "2e", 0.7139, 0.25, 0.9296], ["Zn", "2e", 0.645, 0.25, 0.284], ["Si", "2e", 0.1441, 0.25, 0.7868]], "relaxed_in": "r²SCAN", "starting_structure": "a calculated one from the Alexandria database"}, "values": {"plasma_frequency_eV": 2.71, "rms_fermi_velocity_1e5_m_per_s": 3.27, "resistivity_times_mean_free_path_1e-16_ohm_m2": 23.2, "lowest_plasma_frequency_eV": 2.19, "highest_plasma_frequency_eV": 3.1, "resistivity_times_mean_free_path_along_best_axis_1e-16_ohm_m2": 18.1, "resistivity_times_mean_free_path_along_worst_axis_1e-16_ohm_m2": 33.5, "spin_polarisation_of_current_percent": 29}, "ground_state": {"method": "r²SCAN", "program": "dft", "energy_above_hull_meV_per_atom": 16, "magnetic_order": "ferromagnetic"}, "notes_on_the_results": {"notes": ["The plasma frequency is 3.10 eV along b, 2.75 at 17° from [101] and 2.19 at 5° from [10−1], with a root mean square of 2.71.", "The resistivity times λ is 18.1 × 10⁻¹⁶ Ω m² along b, 22.7 at 21° from [101] and 33.5 along [10−1], with a harmonic mean of 23.2.", "The mean plasma frequency is 2.17 eV for the majority spin and 1.61 eV for the minority spin, which add in squares. In these sums the two spins have 0.37 and 0.23 states per eV and atom, with root-mean-square velocities of 3.35 and 3.13 × 10⁵ m/s. With one relaxation time, the current's spin polarisation is 29%, in favour of the majority spin.", "The remaining notes are on the crystal's structure and ground state.", "DFT often gives a metal weak moments that the real one lacks, so this one's may not be real."]}, "run_times": {"this_property": ["r²SCAN single point with band energies, 5 runs (8 atoms, 480 k-points, spin-polarised): from 18 s (bands at 117 k-points) to 52 s (bands at 824 k-points) on 16 vCPUs (AMD EPYC), summing to 3.0 min.", "BoltzTraP2, band interpolation and Boltzmann transport, 3 runs (8 atoms): from 4 s (11 bands, 117 irreducible k-points) to 6 s (12 bands, 824 irreducible k-points) on 4 vCPUs (Intel Xeon), summing to 14 s.", "Together these used 49 vCPU-minutes."]}}